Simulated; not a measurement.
{"material": "amorphous SiO₂/largely crystalline HfO₂ with an oxide layer of 50% Ce and 50% Dy", "family": "dipole layers between amorphous silica and largely crystalline hafnia", "design": {"dopant": "Ce", "codopant": "Dy", "share": 50}, "added_cations_1e14_per_cm2": {"Ce": 3.63, "Dy": 3.63}, "method": "Learned potentials made this structure. NEP89 quenched the two films, and PET-MAD relaxed them, and then, with every mass set to 25 u, melted the middle of the stack at 5000 K, held it at 3200 K for 4.5 ps, cooled it to 1400 K in 9 ps and then to 100 K, and relaxed it. r²SCAN in our DFT code at 500 eV (PAW, Γ point, dipole correction) then relaxed it for up to 12 steps, towards 0.12 eV/Å. Atoms tagged 0 stayed where the potentials put them, and those tagged 2 moved as one body. The undoped stacks' and crystalline oxides' values were calculated beforehand in our DFT code, with the same PAW files. A threshold shift is the vacuum step of a blank, which is the same stack with a layer of HfO₂, less this stack's. The learned potential is poor for open 4f shells, so it melted Y in place of Dy, and only the DFT relaxation tells the two apart. There Dy is trivalent, with its 4f electrons held in the core, so their levels are left out of the gap.", "check_against_measurements": "This method missed its check: for six elements, differences between mean shifts were 0.32 V off, where 0.25 was allowed and predicting no change gives 0.44. That supports a large change's direction, and not its size. The other quantities are unchecked. No measured shift was compared for Ce. Measured with Dy alone, in other stacks: about −0.25 V from a 1 nm cap, of which an unknown share reached the interface (Van Elshocht et al., Journal of Vacuum Science and Technology B 27, 209, 2009).", "limits": "There is no silicon channel, gate metal or fixed charge, and the layer was put at the interface by hand. The potentials have no explicit long-range electrostatics. PET-MAD's energies favour large dipoles more than r²SCAN's do, so it probably exaggerates differences between layers. The slab's free faces can set its gap. The melt's height is fixed by an assumed volume for each oxide, which the added thickness mostly repeats.", "note": "This is one small glass. Its step scatters from glass to glass by 0.6 to 1.2 V, depending on the layer, so only the mean of many is a prediction. A state's shares are as our DFT code divides it among the atoms, and another division would give other shares.", "caution": "Some of these results are doubtful; see the notes after them.", "zero_of_the_shifts": "The blank only adds HfO₂ to HfO₂, which should shift nothing, yet its vacuum step lies 0.26 ± 0.05 V from that of the stack with no layer, for an unknown cause. So the zero of these shifts is unsure by about that much, and those from the blank were mostly more negative than the measured ones.", "threshold_shift_of_all_cells_V": {"mean": -0.493, "standard_error": 0.064, "cells": 121, "mean_from_the_stack_with_no_layer": -0.224}, "r2SCAN": {"vacuum_step_hafnia_less_silica_eV": -2.898, "slab_gap_eV": 1.078, "highest_filled_state_shares": {"Si": 0.04, "O": 0.95, "Hf": 0.0, "Ce": 0.0, "Dy": 0.01}, "lowest_empty_state_shares": {"Si": 0.0, "O": 0.04, "Hf": 0.0, "Ce": 0.96, "Dy": 0.0}, "threshold_shift_V": 1.057, "largest_force_left_eV_per_angstrom": 0.063, "dopants": {"Ce": {"effective_coordination_number": 5.58, "oxygen_bond_angstrom": 2.288, "share_of_its_oxygens_on_Si": 0.45, "share_of_its_oxygens_on_Hf": 0.5}, "Dy": {"effective_coordination_number": 5.16, "oxygen_bond_angstrom": 2.244, "share_of_its_oxygens_on_Si": 0.55, "share_of_its_oxygens_on_Hf": 0.45}}, "Si_O_Si_bridges": 39, "oxygens_on_one_Si": 19, "O_O_bonds": 0}, "structure_from_the_learned_potentials": {"cell_angstrom": [10.5, 10.5, 30.0], "elements": "Si O O O O Si Si O O O Si O Si O O Si Si O Si Si O O O O O O O Si O O Si O O O O O O O Si O Si Si O O Si O Si O O O O Si O O O O Si O O O Si O O Si O O Si O O Si Si Si O O O O Hf O O Hf Hf O O O O O Hf O O O O O Hf O O O Hf O O O O O O Hf O O Hf Hf Hf O O O O O Hf O O Hf Hf Hf O O Hf O O Hf O O O O Hf Hf O O Hf O Hf O Hf Hf O Hf Hf O O O O Ce O O O Dy Dy Ce Dy O O O O O O O Ce Ce O Dy", "tags": "1111101001001000110101010100110100111100100110101001001000011110010110111121112112111211121211222122111121221212211111122222212121221122221222221111111111111111111111", "positions_angstrom": [[0.273, 4.011, 19.822], [1.633, 8.384, 14.692], [0.313, 9.818, 12.261], [3.463, 1.402, 15.985], [5.58, 3.531, 15.711], [1.683, 9.349, 6.197], [9.115, 6.96, 9.88], [3.358, 4.165, 8.793], [4.925, 0.256, 5.955], [8.266, 8.063, 10.616], [9.61, 0.079, 6.381], [5.833, 0.377, 8.421], [5.388, 8.72, 15.192], [0.012, 7.313, 9.073], [5.95, 8.423, 5.625], [5.747, 9.278, 8.691], [8.676, 2.261, 10.26], [5.092, 1.357, 12.076], [7.364, 8.308, 6.469], [6.635, 1.736, 12.236], [2.105, 6.207, 8.04], [0.283, 4.386, 12.658], [8.967, 1.576, 6.203], [10.361, 3.205, 15.697], [4.511, 8.769, 7.746], [5.515, 9.063, 10.222], [7.072, 8.589, 8.053], [4.584, 9.181, 6.152], [9.387, 1.006, 11.051], [3.006, 2.914, 12.793], [1.116, 0.447, 8.502], [2.675, 0.428, 12.212], [8.209, 4.13, 6.894], [3.106, 8.949, 5.474], [7.362, 7.221, 16.905], [4.7, 7.298, 15.631], [7.254, 2.54, 10.987], [8.864, 9.113, 13.224], [8.014, 2.541, 7.125], [8.266, 6.064, 8.794], [1.701, 9.895, 11.445], [0.682, 6.831, 7.669], [0.907, 7.991, 6.59], [0.769, 0.255, 16.071], [7.011, 3.269, 14.962], [1.533, 2.036, 8.487], [9.292, 0.155, 12.533], [8.243, 2.182, 8.697], [1.412, 4.93, 10.25], [2.145, 10.183, 7.509], [6.48, 2.259, 6.718], [3.546, 1.779, 11.815], [10.131, 0.107, 7.939], [10.202, 5.732, 7.013], [1.512, 4.451, 18.852], [7.892, 6.78, 6.3], [8.597, 5.654, 7.244], [3.987, 2.076, 7.527], [8.492, 9.428, 6.062], [9.717, 6.055, 11.137], [0.068, 4.646, 11.094], [4.858, 7.48, 12.388], [9.697, 3.51, 10.363], [5.31, 1.259, 7.159], [0.48, 10.253, 5.503], [3.442, 2.016, 10.209], [3.064, 2.584, 8.725], [1.402, 10.316, 9.942], [3.571, 6.422, 10.315], [2.675, 5.5, 9.36], [3.443, 7.129, 11.796], [8.414, 8.61, 14.713], [7.108, 7.754, 20.115], [7.704, 4.727, 17.554], [1.952, 9.293, 22.712], [8.779, 9.6, 15.942], [6.914, 8.712, 18.022], [5.937, 9.651, 16.455], [8.951, 9.293, 22.711], [3.597, 9.107, 18.983], [1.826, 6.74, 20.383], [3.702, 8.967, 24.525], [3.644, 7.888, 20.661], [0.214, 7.878, 20.376], [0.014, 0.038, 20.88], [1.948, 1.32, 22.511], [7.155, 4.061, 19.332], [2.339, 7.433, 18.587], [3.59, 5.299, 20.668], [5.451, 4.041, 22.711], [5.356, 2.85, 18.606], [8.952, 4.045, 22.714], [5.387, 6.716, 20.368], [3.006, 9.156, 16.902], [3.701, 1.274, 24.465], [0.2, 6.526, 24.476], [3.703, 10.406, 22.994], [6.959, 5.232, 20.903], [7.202, 6.525, 24.47], [1.953, 4.044, 22.709], [5.155, 7.838, 18.536], [5.299, 0.079, 18.771], [3.72, 0.049, 20.852], [5.227, 1.44, 20.21], [0.204, 3.715, 24.524], [7.723, 10.324, 20.819], [5.451, 7.82, 24.101], [0.2, 10.408, 22.995], [3.632, 4.212, 18.903], [7.2, 3.715, 24.526], [0.5, 2.5, 20.402], [0.201, 8.968, 24.524], [8.949, 1.321, 22.514], [7.164, 2.23, 20.241], [2.654, 10.25, 15.316], [1.894, 10.28, 18.939], [0.365, 5.22, 20.897], [9.069, 1.378, 20.092], [8.851, 8.53, 20.695], [8.951, 7.821, 24.101], [8.953, 6.572, 22.517], [3.703, 6.524, 24.473], [5.451, 2.569, 24.1], [5.449, 1.32, 22.514], [0.201, 1.274, 24.467], [1.898, 1.037, 20.442], [7.2, 8.966, 24.525], [6.792, 8.388, 14.383], [5.449, 6.568, 22.517], [8.804, 9.01, 18.742], [8.952, 2.569, 24.1], [1.95, 7.822, 24.105], [0.123, 7.183, 17.138], [3.358, 2.421, 19.975], [0.202, 5.16, 23.002], [5.452, 9.291, 22.709], [3.702, 5.158, 23.0], [7.202, 1.274, 24.471], [9.574, 1.38, 15.819], [7.202, 5.157, 22.999], [1.95, 6.572, 22.52], [1.952, 2.57, 24.097], [7.203, 10.408, 22.997], [3.701, 3.716, 24.524], [9.445, 1.024, 18.175], [7.575, 2.008, 15.876], [2.31, 8.384, 11.597], [9.493, 5.482, 16.196], [9.223, 3.714, 19.415], [2.483, 6.247, 12.808], [9.61, 1.115, 13.83], [2.432, 6.931, 16.378], [1.554, 3.743, 14.154], [0.63, 7.264, 13.285], [6.648, 8.647, 11.912], [9.208, 7.173, 14.719], [5.457, 5.297, 18.892], [6.801, 2.736, 13.481], [7.75, 4.708, 14.985], [3.59, 5.079, 17.086], [7.45, 0.332, 12.439], [4.375, 9.654, 14.392], [0.19, 9.258, 17.667], [5.841, 5.614, 16.578], [1.025, 5.694, 15.083], [5.406, 1.437, 16.745]]}, "structure_after_r2SCAN": {"cell_angstrom": [10.5, 10.5, 30.0], "elements": "Si O O O O Si Si O O O Si O Si O O Si Si O Si Si O O O O O O O Si O O Si O O O O O O O Si O Si Si O O Si O Si O O O O Si O O O O Si O O O Si O O Si O O Si O O Si Si Si O O O O Hf O O Hf Hf O O O O O Hf O O O O O Hf O O O Hf O O O O O O Hf O O Hf Hf Hf O O O O O Hf O O Hf Hf Hf O O Hf O O Hf O O O O Hf Hf O O Hf O Hf O Hf Hf O Hf Hf O O O O Ce O O O Dy Dy Ce Dy O O O O O O O Ce Ce O Dy", "tags": "1111101001001000110101010100110100111100100110101001001000011110010110111121112112111211121211222122111121221212211111122222212121221122221222221111111111111111111111", "positions_angstrom": [[0.234, 4.023, 19.591], [1.554, 8.41, 14.589], [0.297, 9.762, 12.212], [3.352, 1.45, 15.772], [5.545, 3.515, 15.557], [1.683, 9.349, 6.197], [9.118, 6.956, 9.86], [3.358, 4.165, 8.793], [4.925, 0.256, 5.955], [8.298, 8.072, 10.607], [9.61, 0.079, 6.381], [5.833, 0.377, 8.421], [5.363, 8.749, 15.047], [0.012, 7.313, 9.073], [5.95, 8.423, 5.625], [5.747, 9.278, 8.691], [8.672, 2.244, 10.242], [5.066, 1.269, 12.043], [7.364, 8.308, 6.469], [6.609, 1.654, 12.157], [2.105, 6.207, 8.04], [0.297, 4.4, 12.657], [8.967, 1.576, 6.203], [10.349, 3.196, 15.618], [4.511, 8.769, 7.746], [5.479, 9.048, 10.219], [7.072, 8.589, 8.053], [4.584, 9.181, 6.152], [9.388, 0.979, 11.012], [3.05, 2.932, 12.757], [1.116, 0.447, 8.502], [2.615, 0.446, 12.262], [8.209, 4.13, 6.894], [3.106, 8.949, 5.474], [7.305, 7.234, 16.754], [4.65, 7.341, 15.486], [7.232, 2.494, 10.945], [8.871, 9.062, 13.162], [8.014, 2.541, 7.125], [8.266, 6.064, 8.794], [1.702, 9.887, 11.433], [0.682, 6.831, 7.669], [0.907, 7.991, 6.59], [0.74, 0.239, 15.974], [6.994, 3.235, 14.849], [1.533, 2.036, 8.487], [9.271, 0.112, 12.467], [8.243, 2.182, 8.697], [1.408, 4.935, 10.254], [2.145, 10.183, 7.509], [6.48, 2.259, 6.718], [3.54, 1.762, 11.798], [10.131, 0.107, 7.939], [10.202, 5.732, 7.013], [1.468, 4.469, 18.615], [7.892, 6.78, 6.3], [8.597, 5.654, 7.244], [3.987, 2.076, 7.527], [8.492, 9.428, 6.062], [9.719, 6.053, 11.132], [0.065, 4.635, 11.087], [4.863, 7.433, 12.42], [9.689, 3.493, 10.39], [5.31, 1.259, 7.159], [0.48, 10.253, 5.503], [3.428, 1.994, 10.206], [3.064, 2.584, 8.725], [1.422, 10.315, 9.939], [3.57, 6.411, 10.329], [2.675, 5.5, 9.36], [3.45, 7.118, 11.8], [8.394, 8.552, 14.634], [7.093, 7.753, 19.927], [7.665, 4.738, 17.335], [1.909, 9.3, 22.485], [8.757, 9.553, 15.856], [6.909, 8.737, 17.862], [5.925, 9.675, 16.298], [8.908, 9.3, 22.484], [3.572, 9.129, 18.78], [1.81, 6.738, 20.155], [3.66, 8.974, 24.298], [3.595, 7.895, 20.458], [0.2, 7.871, 20.156], [-0.039, 0.037, 20.663], [1.905, 1.327, 22.284], [7.108, 4.072, 19.102], [2.309, 7.463, 18.363], [3.564, 5.298, 20.431], [5.408, 4.048, 22.484], [5.318, 2.856, 18.389], [8.909, 4.052, 22.487], [5.353, 6.723, 20.139], [2.997, 9.197, 16.7], [3.658, 1.281, 24.238], [0.158, 6.533, 24.248], [3.66, 10.413, 22.767], [6.905, 5.235, 20.676], [7.159, 6.532, 24.243], [1.91, 4.052, 22.482], [5.131, 7.874, 18.363], [5.251, 0.106, 18.564], [3.676, 0.071, 20.634], [5.184, 1.458, 19.99], [0.161, 3.722, 24.297], [7.668, 10.331, 20.6], [5.408, 7.828, 23.874], [0.158, 10.415, 22.768], [3.604, 4.215, 18.655], [7.157, 3.722, 24.299], [0.444, 2.508, 20.164], [0.158, 8.976, 24.297], [8.906, 1.328, 22.287], [7.118, 2.258, 20.045], [2.592, 10.268, 15.1], [1.846, 10.272, 18.743], [0.343, 5.214, 20.682], [9.001, 1.38, 19.894], [8.842, 8.523, 20.489], [8.908, 7.828, 23.874], [8.91, 6.579, 22.29], [3.66, 6.532, 24.246], [5.408, 2.576, 23.873], [5.406, 1.327, 22.287], [0.158, 1.282, 24.24], [1.852, 1.053, 20.214], [7.157, 8.973, 24.298], [6.775, 8.356, 14.285], [5.406, 6.575, 22.29], [8.804, 9.037, 18.563], [8.909, 2.577, 23.873], [1.908, 7.829, 23.877], [0.097, 7.137, 17.007], [3.302, 2.426, 19.723], [0.159, 5.167, 22.774], [5.41, 9.298, 22.482], [3.66, 5.166, 22.772], [7.159, 1.281, 24.244], [9.541, 1.362, 15.76], [7.159, 5.164, 22.772], [1.907, 6.579, 22.293], [1.909, 2.577, 23.87], [7.16, 10.415, 22.77], [3.658, 3.723, 24.297], [9.366, 1.062, 17.976], [7.543, 2.007, 15.805], [2.339, 8.389, 11.599], [9.51, 5.375, 16.048], [9.183, 3.777, 19.18], [2.47, 6.252, 12.813], [9.576, 1.063, 13.774], [2.439, 6.942, 16.185], [1.618, 3.738, 14.118], [0.564, 7.26, 13.149], [6.645, 8.598, 11.854], [9.175, 7.114, 14.623], [5.42, 5.315, 18.639], [6.779, 2.637, 13.407], [7.726, 4.676, 14.81], [3.568, 5.07, 16.834], [7.441, 0.26, 12.365], [4.372, 9.708, 14.251], [0.207, 9.172, 17.486], [5.82, 5.631, 16.324], [1.001, 5.671, 15.012], [5.312, 1.422, 16.536]]}, "notes_on_the_results": {"known_limit": "Where our DFT code holds a lanthanide's 4f shell in the core, it uses pslibrary's PAW files with an added f projector. That projector was set by agreement with VASP, so a repeat in VASP isn't wholly independent. "}, "run_times": ["melt and quench of 2 cells with the learned potential PET-MAD, 64 runs (166 atoms): 2,069 to 6,482 s each on 4 vCPUs (AMD EPYC, Intel Xeon).", "r²SCAN relaxation in our DFT code, 128 runs (166 atoms): 449 to 12,205 s each on 16 vCPUs (AMD EPYC, Intel Xeon).", "HSE06 single point in our DFT code, 3 runs (166 atoms): 586 to 864 s each on 16 vCPUs (AMD EPYC, Intel Xeon)."]}